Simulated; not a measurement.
{"formula": "Na3Tl3CaI8", "space_group": "R-3m", "property": "phonon spectrum", "method": {"name": "harmonic phonons by finite displacements in r²SCAN+rVV10", "program": "The DFT code for the forces and phonopy 4.13 for the interpolation, with our own scripts for the force constants and sums", "known_error": "In our tests of r²SCAN on insulators without moments, the highest optical frequency at Γ, without any longitudinal shift, was typically 1.3% from the measured one (91 crystals) and the entropy at 298 K 1.2% (62), with nine in ten within about 6 and 4%, but one soft polar mode was 30% too low."}, "notes": ["The force constants are from frozen waves at 4 distinct wavevectors, on a superlattice that is at least 18 Å across.", "The LO–TO splitting is from Born charges and ε∞ found by perturbation theory with r²SCAN.", "The optical frequencies at Γ are without the shift of the longitudinal modes.", "The sums over the modes are given whether or not the crystal survives to each temperature, and leave out anharmonicity and thermal expansion.", "An instability between the calculated wavevectors could be missed, as could a weak one to a uniform strain.", "The Debye temperature is that of a Debye spectrum with the same mean frequency, and can lie far from the usual one, which rests on the sound waves.", "The dispersion's lines are in the reciprocal axes of the conventional cell, and run from Γ up to the wave that doubles the primitive cell. A point with * is interpolated, which is least sure for the lowest branches, and can make a real mode imaginary. At ζ = 0 the longitudinal modes have their shift for that direction.", "Wavevectors q are in the reciprocal axes of the conventional cell.", "The vibrations are calculated without spin–orbit coupling, which can shift them with such heavy atoms.", "The remaining notes are on the crystal's structure and ground state.", "Without spin–orbit coupling, the gap in r²SCAN+rVV10 of a halide of Tl or Pb is typically about 10% too narrow.", "With spin–orbit coupling a gap in r²SCAN+rVV10 is usually too narrow, so it needn't be nearer the real one than the gap without."], "structure": {"cell": {"a": 9.181, "c": 24.168}, "sites": [["Na", "9d", 0.5, 0, 0.5], ["Tl", "9e", 0.5, 0, 0], ["Ca", "3b", 0, 0, 0.5], ["I", "6c", 0, 0, 0.2406], ["I", "18h", 0.1642, 0.8358, 0.5732]], "relaxed_in": "r²SCAN+rVV10", "starting_structure": "a calculated one from the Alexandria database"}, "values": {"has_imaginary_modes": false, "highest_frequency_cm-1": 195, "optical_frequencies_at_gamma_cm-1": [23, 24, 24, 26, 29, 29, 39, 39, 48, 52, 52, 57, 58, 58, 62, 62, 62, 63, 63, 65, 65, 66, 66, 73, 73, 76, 81, 81, 82, 84, 122, 122, 128, 128, 128, 130, 135, 135, 147, 175, 176, 176], "highest_longitudinal_frequency_at_gamma_cm-1": 195, "frequencies_at_zone_boundary_cm-1": {"q = (0, 1/2, 1)": [13, 17, 20, 20, 26, 28, 28, 35, 35, 38, 40, 45, 50, 54, 56, 59, 60, 62, 62, 65, 65, 65, 66, 66, 67, 70, 73, 76, 77, 79, 81, 81, 84, 122, 124, 128, 130, 133, 134, 135, 141, 143, 171, 173, 175], "q = (1/2, 0, 1/2)": [25, 25, 28, 29, 31, 33, 34, 35, 38, 39, 42, 48, 48, 54, 56, 57, 59, 59, 60, 61, 62, 64, 64, 65, 66, 67, 68, 69, 69, 75, 79, 82, 83, 123, 126, 129, 130, 134, 136, 138, 143, 157, 167, 172, 181], "q = (0, 0, 3/2)": [25, 27, 27, 29, 29, 31, 31, 32, 38, 38, 40, 45, 50, 50, 57, 58, 59, 59, 59, 59, 60, 61, 61, 65, 66, 66, 71, 71, 71, 76, 76, 83, 96, 124, 124, 129, 129, 131, 132, 136, 136, 153, 177, 177, 194]}, "dispersion_cm-1": {"(ζ, 0, 0)": {"ζ = 0": [0, 0, 0, 23, 25, 25, 26, 29, 29, 39, 41, 48, 52, 57, 57, 58, 59, 62, 62, 62, 63, 63, 65, 65, 65, 66, 73, 73, 76, 81, 81, 82, 84, 122, 123, 128, 128, 130, 131, 135, 147, 157, 175, 176, 181], "ζ = 3/4*": [17, 23, 27, 27, 29, 30, 32, 34, 36, 37, 39, 46, 49, 54, 57, 57, 58, 59, 59, 60, 63, 63, 65, 67, 68, 68, 69, 71, 72, 76, 81, 83, 88, 123, 124, 129, 131, 132, 133, 135, 143, 151, 174, 176, 184], "ζ = 3/2": [13, 17, 20, 20, 26, 28, 28, 35, 35, 38, 40, 45, 50, 54, 56, 59, 60, 62, 62, 65, 65, 65, 66, 66, 67, 70, 73, 76, 77, 79, 81, 81, 84, 122, 124, 128, 130, 133, 134, 135, 141, 143, 171, 173, 175]}, "(ζ, ζ, 0)": {"ζ = 0": [0, 0, 0, 23, 25, 25, 26, 29, 29, 39, 41, 48, 52, 57, 57, 58, 59, 62, 62, 62, 63, 63, 65, 65, 65, 66, 73, 73, 76, 81, 81, 82, 84, 122, 123, 128, 128, 130, 131, 135, 147, 157, 175, 176, 181], "ζ = 1/3*": [20, 21, 24, 28, 29, 30, 32, 35, 36, 39, 41, 45, 51, 54, 56, 58, 59, 59, 62, 62, 64, 64, 65, 66, 68, 70, 71, 72, 72, 76, 80, 81, 83, 123, 126, 126, 129, 135, 136, 140, 140, 148, 168, 174, 176], "ζ = 1/2": [13, 17, 20, 20, 26, 28, 28, 35, 35, 38, 40, 45, 50, 54, 56, 59, 60, 62, 62, 65, 65, 65, 66, 66, 67, 70, 73, 76, 77, 79, 81, 81, 84, 122, 124, 128, 130, 133, 134, 135, 141, 143, 171, 173, 175]}, "(0, 0, ζ)": {"ζ = 0": [0, 0, 0, 23, 25, 25, 26, 29, 29, 39, 39, 49, 52, 52, 57, 58, 58, 62, 62, 62, 63, 63, 65, 65, 65, 73, 73, 75, 81, 81, 82, 84, 86, 122, 122, 128, 128, 130, 132, 135, 135, 150, 176, 176, 195], "ζ = 3/4*": [16, 16, 23, 24, 28, 28, 29, 32, 32, 37, 37, 48, 51, 51, 57, 59, 59, 60, 60, 60, 62, 62, 64, 65, 65, 71, 72, 72, 74, 79, 79, 83, 93, 123, 123, 129, 129, 131, 132, 135, 135, 152, 176, 176, 195], "ζ = 3/2": [25, 27, 27, 29, 29, 31, 31, 32, 38, 38, 40, 45, 50, 50, 57, 58, 59, 59, 59, 59, 60, 61, 61, 65, 66, 66, 71, 71, 71, 76, 76, 83, 96, 124, 124, 129, 129, 131, 132, 136, 136, 153, 177, 177, 194]}}, "density_of_states": {"bin_width_cm-1": 10, "percent_of_modes": [0, 2, 10, 10, 4, 12, 19, 9, 6, 0, 0, 0, 8, 8, 3, 1, 1, 5, 1, 0]}, "mean_frequency_cm-1": 78, "mean_frequency_by_element_cm-1": {"Na": 128, "Tl": 42, "Ca": 156, "I": 62}, "debye_temperature_of_the_mean_frequency_K": 149, "widest_gap_cm-1": 26, "branch_groups": [{"branches": 33, "range_cm-1": [0, 96], "kinetic_energy_percent": {"I": 70, "Tl": 27}}, {"branches": 9, "range_cm-1": [122, 157], "kinetic_energy_percent": {"Na": 88}}, {"branches": 3, "range_cm-1": [167, 195], "kinetic_energy_percent": {"Ca": 80}}], "zero_point_energy_meV_per_atom": 14.4, "vibrational_free_energy_meV_per_atom": {"50 K": 11, "100 K": 0, "200 K": -38, "298 K": -88, "600 K": -287, "1000 K": -611}, "vibrational_entropy_J_per_K_mol_atoms": {"50 K": 14.4, "100 K": 28.1, "200 K": 44.2, "298 K": 53.9, "600 K": 71.2, "1000 K": 83.9}, "isochoric_heat_capacity_J_per_K_mol_atoms": {"50 K": 16.8, "100 K": 22.0, "200 K": 24.1, "298 K": 24.6, "600 K": 24.8, "1000 K": 24.9}, "isochoric_specific_heat_at_298_K_J_per_g_K": 0.212, "mean_on_site_force_constant_N_per_m": {"Na": 23, "Tl": 25, "Ca": 62, "I": 34}, "rms_displacement_along_one_axis_at_298_K_Å": {"Na": 0.188, "Tl": 0.189, "Ca": 0.161, "I": 0.169}, "rms_displacement_along_one_axis_at_0_K_Å": {"Na": 0.08, "Tl": 0.049, "Ca": 0.06, "I": 0.051}, "rms_displacement_by_axis_at_298_K_Å": {"Na": {"c": 0.201, "perpendicular to c": 0.181}, "Tl": {"c": 0.168, "perpendicular to c": 0.199}, "Ca": {"c": 0.163, "perpendicular to c": 0.16}, "I": {"c": 0.171, "perpendicular to c": 0.168}}}, "ground_state": {"method": "r²SCAN+rVV10", "program": "dft", "energy_above_hull_meV_per_atom": 24, "magnetic_order": "none"}, "notes_on_the_results": {"notes": ["The zone's boundary is listed only where a wave doubles the cell. The softest mode there has 48% of its kinetic energy on Tl and 48% on I. Tl moves furthest."]}, "run_times": {"this_property": ["r²SCAN+rVV10 single point (15 atoms, 32 k-points): 24 s on 4 vCPUs (Intel Xeon).", "r²SCAN+rVV10 single point, 49 runs: from 9 s (15 atoms, 32 k-points) to 2.0 min (30 atoms, 16 k-points) on 16 vCPUs, summing to 30 min.", "r²SCAN DFPT permittivity and Born charges with their ground state (15 atoms, 16 k-points, further k-points of its own for the field's response): 25 s on 16 vCPUs (Intel Xeon).", "phonopy, phonon spectrum and thermal properties from given force constants (15 atoms): 4 s on 4 vCPUs (Intel Xeon).", "phonopy, phonon density of states from given force constants (15 atoms): 2 s on 4 vCPUs (Intel Xeon).", "phonopy, phonon dispersion from given force constants (15 atoms): 1 s on 4 vCPUs (Intel Xeon).", "Together these used 8.2 vCPU-hours."]}}